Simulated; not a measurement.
{"formula": "HfNiAu", "space_group": "I4mm", "property": "Mössbauer parameters", "of": {"nucleus": "197Au"}, "method": {"name": "r²SCAN", "program": "dft", "known_error": "Those of linear gold(I) were 11 to 38% too small, and those of square-planar gold(III) up to 1.9 mm/s off, most of all where the measured one is near zero."}, "notes": ["Spin–orbit coupling is left out, which can move the gradients at and beside Hf and Au. In our tests it moved some heavy elements' by next to nothing, and Bi's in Bi₂Se₃ by over half.", "The line was fitted to shifts from −1.47 to +2.45 mm/s, so one outside that range may be further off."], "structure": {"cell": {"a": 3.367, "c": 8.545}, "sites": [["Hf", "2a", 0, 0, 0], ["Ni", "2a", 0, 0, 0.3507], ["Au", "2a", 0, 0, 0.6782]], "relaxed_in": "r²SCAN", "starting_structure": "a calculated one, made by putting other elements into a structure from the Materials Project or the Crystallography Open Database and relaxing it with the learned potential PET-OMat"}, "values": {"sites": {"Au": {"isomer_shift_mm_per_s": null, "quadrupole_splitting_mm_per_s": -2.0, "Vzz_1e21_V_per_m2": -18.9, "asymmetry": 0, "Vzz_axis": "along c (along its bonds to Hf and Ni)"}}}, "ground_state": {"method": "r²SCAN", "program": "dft", "energy_above_hull_meV_per_atom": 16, "magnetic_order": "none"}, "notes_on_the_results": {"notes": ["The parameters are for atoms at rest. Velocities are for the γ ray of 77.3 keV. The splitting has the sign of eQVzz, for the ground level's tabulated quadrupole moment Q of +547 mb (Stone, IAEA, INDC(NDS)-0833, 2021).", "At Au the isomer shift comes out as +5.07 mm/s.", "By Löwdin's projections in the DFT code, Au's d orbitals hold 9.51 electrons, and dxy + dx²−y² − (dxz + dyz)/2 − dz² is +0.06, with z along the axis of Vzz. These counts move charge from anions to cations, so they compare only between sites with like neighbours, and to about 0.03 electron. A positive imbalance makes Vzz more positive, but uneven p orbitals, which aren't counted, often outweigh it.", "The isomer shift is against a source in Pt, from the density at the nucleus by a straight line that is fitted to the measured shifts of 12 sites. It misses those by nearly a fifth of their range, so the shift isn't given as a value."]}, "run_times": {"this_property": ["r²SCAN single point with electric field gradients (3 atoms, 21,952 k-points): 2.9 min on 4 vCPUs (Intel Xeon).", "r²SCAN single point with electric field gradients on a coarser k-mesh as a check (3 atoms, 9,000 k-points): 74 s on 4 vCPUs (Intel Xeon).", "r²SCAN single point (3 atoms, 4,608 k-points): 32 s on 4 vCPUs (AMD EPYC).", "Together these used 19 vCPU-minutes."]}}